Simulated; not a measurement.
{"material": "amorphous SiO₂/largely crystalline HfO₂ with an oxide layer of 75% Yb and 25% Mg", "family": "dipole layers between amorphous silica and largely crystalline hafnia", "design": {"dopant": "Mg", "codopant": "Yb", "share": 75}, "added_cations_1e14_per_cm2": {"Mg": 1.81, "Yb": 5.44}, "method": "Learned potentials made this structure. NEP89 quenched the two films, and PET-MAD relaxed them, and then, with every mass set to 25 u, melted the middle of the stack at 5000 K, held it at 3200 K for 4.5 ps, cooled it to 1400 K in 9 ps and then to 100 K, and relaxed it. r²SCAN in VASP at 420 eV (PAW, Γ point, dipole correction) then relaxed it for up to 12 steps, towards 0.12 eV/Å. Atoms tagged 0 stayed where the potentials put them, and those tagged 2 moved as one body. A threshold shift is the vacuum step of a blank, which is the same stack with a layer of HfO₂, less this stack's. The learned potential is poor for open 4f shells, so it melted Lu in place of Yb, and only the DFT relaxation tells the two apart. There Yb is trivalent, with its 4f electrons held in the core, so their levels are left out of the gap. Our DFT code has no PAW file of Eu, Gd or Yb with 4f in the core, so VASP calculated these cells. The undoped ones are our DFT code's.", "check_against_measurements": "This method missed its check: for six elements, differences between mean shifts were 0.32 V off, where 0.25 was allowed and predicting no change gives 0.44. That supports a large change's direction, and not its size. The other quantities are unchecked. No measured shift was compared for Yb.", "limits": "There is no silicon channel, gate metal or fixed charge, and the layer was put at the interface by hand. The potentials have no explicit long-range electrostatics. PET-MAD's energies favour large dipoles more than r²SCAN's do, so it probably exaggerates differences between layers. The slab's free faces can set its gap. The melt's height is fixed by an assumed volume for each oxide, which the added thickness mostly repeats.", "note": "This is one small glass. Its step scatters from glass to glass by 0.6 to 1.2 V, depending on the layer, so only the mean of many is a prediction. A state's shares are of its weight inside VASP's PAW spheres, and another division would give other shares.", "zero_of_the_shifts": "The blank only adds HfO₂ to HfO₂, which should shift nothing, yet its vacuum step lies 0.26 ± 0.05 V from that of the stack with no layer, for an unknown cause. So the zero of these shifts is unsure by about that much, and those from the blank were mostly more negative than the measured ones.", "threshold_shift_of_all_cells_V": {"mean": -0.277, "standard_error": 0.067, "cells": 126, "mean_from_the_stack_with_no_layer": -0.003}, "r2SCAN": {"vacuum_step_hafnia_less_silica_eV": -1.431, "slab_gap_eV": 3.891, "highest_filled_state_shares": {"Si": 0.03, "O": 0.97, "Hf": 0.0, "Yb": 0.0, "Mg": 0.0}, "lowest_empty_state_shares": {"Si": 0.0, "O": 0.14, "Hf": 0.86, "Yb": 0.0, "Mg": 0.0}, "threshold_shift_V": -0.421, "largest_force_left_eV_per_angstrom": 0.804, "dopants": {"Mg": {"effective_coordination_number": 3.78, "oxygen_bond_angstrom": 1.998, "share_of_its_oxygens_on_Si": 0.78, "share_of_its_oxygens_on_Hf": 0.33}, "Yb": {"effective_coordination_number": 5.25, "oxygen_bond_angstrom": 2.186, "share_of_its_oxygens_on_Si": 0.42, "share_of_its_oxygens_on_Hf": 0.65}}, "Si_O_Si_bridges": 38, "oxygens_on_one_Si": 19, "O_O_bonds": 0}, "structure_from_the_learned_potentials": {"cell_angstrom": [10.5, 10.5, 29.0], "elements": "Si Si Si O O O O O Si O O O O O O O O O Si O Si O O O Si O O O O O Si O Si O O Si Si O Si Si Si O O O Si O O O Si O O Si O Si Si O O O O O O O O Si O O O Si Si O Si Si Hf O O Hf Hf O Hf O O O O O O Hf O Hf O Hf Hf O O Hf Hf O O O O Hf O O Hf O O O O Hf Hf Hf O Hf O O O O O Hf O O O O O Hf O Hf Hf O Hf O O O Hf O Hf O O O O O Hf O O O O Yb O O O Yb Yb Yb O O Yb O O O O Mg O Mg Yb", "tags": "1010001100100101101101001010101101011000111101100110110100011001010110001221222122211212222212121222111211211122111121211121212211112222212111211111111111111111111", "positions_angstrom": [[4.5, 6.616, 15.163], [5.356, 6.507, 5.986], [5.194, 2.641, 9.019], [4.18, 5.397, 5.825], [1.628, 4.806, 5.753], [1.114, 8.47, 7.92], [5.098, 4.312, 8.816], [4.9, 3.556, 18.31], [8.049, 5.33, 6.198], [6.78, 2.412, 8.651], [3.514, 3.382, 12.813], [6.089, 2.103, 6.134], [2.906, 4.525, 8.049], [1.664, 1.62, 13.534], [0.042, 10.028, 6.121], [8.199, 3.558, 11.885], [7.428, 6.046, 12.872], [6.75, 5.894, 5.392], [3.755, 5.367, 9.08], [7.301, 0.852, 13.733], [1.043, 8.726, 6.328], [5.402, 7.773, 9.988], [2.514, 9.02, 5.768], [9.442, 9.755, 8.454], [0.747, 2.076, 9.445], [4.476, 9.098, 7.672], [3.073, 7.388, 15.87], [7.927, 3.803, 6.706], [1.012, 9.555, 13.169], [8.487, 1.21, 6.903], [9.494, 4.052, 10.965], [9.555, 0.256, 11.808], [0.017, 8.71, 9.078], [0.143, 4.639, 11.934], [3.513, 2.834, 6.112], [0.979, 0.346, 14.237], [2.548, 2.889, 14.033], [0.571, 7.324, 5.667], [4.574, 1.642, 6.485], [4.758, 7.742, 8.506], [4.294, 3.835, 11.474], [9.953, 2.677, 10.204], [4.826, 2.537, 10.611], [5.096, 10.068, 14.449], [0.358, 5.767, 6.106], [2.142, 2.265, 9.998], [0.608, 9.154, 10.518], [5.62, 6.753, 7.568], [9.351, 6.058, 8.632], [3.47, 5.01, 10.653], [8.972, 5.008, 9.799], [4.083, 9.208, 6.091], [5.659, 4.673, 11.883], [0.534, 5.207, 13.424], [9.804, 0.37, 7.325], [9.665, 7.396, 9.425], [4.896, 7.964, 5.367], [0.142, 5.61, 7.727], [4.504, 1.344, 8.09], [9.217, 2.744, 16.299], [9.701, 5.412, 14.318], [0.369, 1.413, 8.03], [4.37, 0.25, 5.667], [7.04, 4.482, 12.799], [9.456, 5.36, 5.371], [4.424, 7.083, 13.614], [3.315, 7.041, 8.672], [10.317, 9.377, 11.956], [6.636, 9.873, 14.081], [8.207, 6.273, 7.518], [3.06, 4.377, 6.426], [7.349, 2.369, 7.114], [1.091, 4.98, 19.472], [9.859, 5.2, 23.577], [6.363, 8.007, 23.632], [9.99, 7.594, 17.982], [1.113, 9.158, 23.201], [9.861, 10.45, 23.578], [8.11, 3.907, 23.206], [6.324, 1.036, 19.914], [1.111, 7.688, 21.811], [1.11, 5.164, 21.619], [2.86, 5.2, 23.573], [9.87, 9.005, 19.523], [10.283, 7.714, 15.72], [2.861, 1.324, 22.103], [1.112, 1.06, 18.044], [8.113, 9.157, 23.206], [6.358, 2.757, 23.633], [6.36, 1.321, 22.108], [1.111, 3.908, 23.201], [8.109, 2.436, 21.819], [8.985, 5.709, 17.585], [2.862, 6.574, 22.103], [8.092, 9.965, 19.463], [4.62, 10.413, 21.62], [6.447, 6.065, 19.71], [2.862, 8.01, 23.628], [4.616, 5.164, 21.621], [4.612, 3.908, 23.203], [4.444, 1.004, 17.918], [2.809, 6.398, 19.937], [2.79, 7.614, 18.167], [8.112, 7.687, 21.817], [8.041, 8.28, 17.962], [9.922, 6.444, 19.9], [8.11, 5.161, 21.623], [6.297, 2.124, 18.174], [1.477, 8.015, 14.786], [4.512, 10.196, 19.505], [4.614, 7.688, 21.815], [9.859, 1.322, 22.106], [6.338, 1.887, 16.178], [9.938, 3.871, 19.852], [2.863, 9.02, 19.677], [7.708, 3.387, 18.692], [8.11, 10.412, 21.623], [8.223, 1.077, 15.685], [6.36, 5.198, 23.58], [1.183, 6.279, 17.853], [1.176, 8.824, 17.803], [1.995, 10.078, 15.289], [1.11, 10.413, 21.619], [1.092, 10.196, 19.462], [9.864, 8.009, 23.629], [6.078, 7.683, 17.866], [4.615, 9.158, 23.204], [1.109, 2.437, 21.812], [4.478, 5.079, 19.527], [7.656, 9.507, 15.334], [6.215, 9.006, 19.54], [2.789, 3.905, 19.762], [6.362, 6.571, 22.107], [4.612, 2.438, 21.814], [9.86, 6.573, 22.105], [6.362, 10.448, 23.582], [2.862, 10.45, 23.572], [9.775, 0.925, 20.016], [2.859, 2.76, 23.627], [10.022, 0.613, 14.809], [8.336, 5.099, 19.462], [2.878, 1.062, 20.005], [9.862, 2.759, 23.63], [1.006, 3.687, 17.783], [4.485, 6.399, 18.047], [2.777, 2.427, 18.285], [1.416, 6.549, 13.455], [8.105, 0.701, 17.809], [1.393, 4.06, 14.324], [9.814, 2.288, 18.391], [3.962, 0.154, 15.982], [8.469, 7.492, 14.196], [6.861, 8.691, 13.006], [5.877, 7.239, 15.9], [5.721, 7.197, 12.02], [3.445, 2.354, 15.296], [6.81, 3.621, 14.073], [4.457, 8.985, 17.626], [4.413, 5.053, 15.393], [8.309, 1.526, 12.281], [9.563, 8.113, 12.587], [5.3, 3.382, 15.242], [10.226, 4.566, 16.251]]}, "structure_after_r2SCAN": {"cell_angstrom": [10.5, 10.5, 29.0], "elements": "Si Si Si O O O O O Si O O O O O O O O O Si O Si O O O Si O O O O O Si O Si O O Si Si O Si Si Si O O O Si O O O Si O O Si O Si Si O O O O O O O O Si O O O Si Si O Si Si Hf O O Hf Hf O Hf O O O O O O Hf O Hf O Hf Hf O O Hf Hf O O O O Hf O O Hf O O O O Hf Hf Hf O Hf O O O O O Hf O O O O O Hf O Hf Hf O Hf O O O Hf O Hf O O O O O Hf O O O O Yb O O O Yb Yb Yb O O Yb O O O O Mg O Mg Yb", "tags": "1010001100100101101101001010101101011000111101100110110100011001010110001221222122211212222212121222111211211122111121211121212211112222212111211111111111111111111", "positions_angstrom": [[4.601, 6.811, 14.782], [5.356, 6.507, 5.986], [5.198, 2.646, 8.987], [4.18, 5.397, 5.825], [1.628, 4.806, 5.753], [1.114, 8.47, 7.92], [5.118, 4.305, 8.73], [5.22, 3.763, 17.538], [8.049, 5.33, 6.198], [6.78, 2.412, 8.651], [3.776, 3.501, 12.778], [6.089, 2.103, 6.134], [2.906, 4.525, 8.049], [1.701, 2.04, 13.489], [0.042, 10.028, 6.121], [8.45, 3.737, 11.979], [7.6, 6.23, 12.72], [6.75, 5.894, 5.392], [3.789, 5.37, 9.043], [7.638, 1.02, 13.063], [1.043, 8.726, 6.328], [5.508, 7.892, 9.885], [2.514, 9.02, 5.768], [9.442, 9.755, 8.454], [0.614, 1.744, 9.678], [4.476, 9.098, 7.672], [3.216, 7.63, 15.463], [7.927, 3.803, 6.706], [1.311, 9.956, 12.853], [8.487, 1.21, 6.903], [9.611, 4.214, 10.91], [10.045, 0.557, 11.035], [0.017, 8.71, 9.078], [0.395, 4.882, 11.617], [3.513, 2.834, 6.112], [1.224, 0.632, 14.051], [2.714, 3.227, 13.95], [0.571, 7.324, 5.667], [4.574, 1.642, 6.485], [4.758, 7.742, 8.506], [4.518, 3.914, 11.429], [9.868, 2.788, 10.169], [4.887, 2.57, 10.579], [5.263, 10.422, 13.669], [0.358, 5.767, 6.106], [2.031, 2.057, 10.146], [0.882, 9.099, 10.37], [5.62, 6.753, 7.568], [9.351, 6.058, 8.632], [3.659, 5.085, 10.646], [8.874, 5.064, 9.786], [4.083, 9.208, 6.091], [5.92, 4.682, 11.809], [0.778, 5.565, 13.061], [9.804, 0.37, 7.325], [9.664, 7.403, 9.444], [4.896, 7.964, 5.367], [0.142, 5.61, 7.727], [4.504, 1.344, 8.09], [9.343, 2.922, 15.718], [9.907, 5.744, 13.888], [0.369, 1.413, 8.03], [4.37, 0.25, 5.667], [7.263, 4.647, 12.805], [9.456, 5.36, 5.371], [4.515, 7.316, 13.261], [3.315, 7.041, 8.672], [10.662, 9.668, 11.684], [6.804, 10.122, 13.431], [8.207, 6.273, 7.518], [3.06, 4.377, 6.426], [7.349, 2.369, 7.114], [1.295, 5.072, 18.865], [10.036, 5.271, 22.961], [6.539, 8.078, 23.016], [10.16, 7.728, 17.474], [1.29, 9.229, 22.585], [10.038, 10.521, 22.962], [8.287, 3.978, 22.59], [6.524, 1.139, 19.349], [1.288, 7.759, 21.194], [1.286, 5.234, 21.003], [3.037, 5.271, 22.956], [10.05, 9.126, 18.971], [10.407, 7.944, 15.313], [3.038, 1.395, 21.486], [1.249, 1.17, 17.459], [8.29, 9.228, 22.589], [6.535, 2.828, 23.017], [6.537, 1.392, 21.492], [1.287, 3.979, 22.584], [8.285, 2.507, 21.203], [9.092, 5.883, 17.036], [3.039, 6.645, 21.486], [8.292, 10.085, 18.884], [4.796, 10.484, 21.004], [6.635, 6.182, 19.107], [3.039, 8.081, 23.012], [4.793, 5.235, 21.005], [4.788, 3.978, 22.587], [4.656, 1.162, 17.442], [2.984, 6.469, 19.352], [2.963, 7.734, 17.629], [8.288, 7.758, 21.2], [8.224, 8.454, 17.383], [10.098, 6.538, 19.327], [8.287, 5.232, 21.006], [6.507, 2.19, 17.628], [1.624, 8.343, 14.457], [4.684, 10.296, 18.937], [4.79, 7.759, 21.198], [10.036, 1.392, 21.489], [6.387, 1.85, 15.64], [10.133, 3.992, 19.236], [3.052, 9.121, 19.112], [7.888, 3.489, 18.133], [8.287, 10.482, 21.007], [8.361, 1.293, 15.102], [6.537, 5.269, 22.963], [1.338, 6.403, 17.297], [1.357, 8.941, 17.26], [2.339, 10.35, 14.973], [1.286, 10.484, 21.002], [1.282, 10.316, 18.872], [10.041, 8.08, 23.012], [6.294, 7.797, 17.404], [4.791, 9.229, 22.587], [1.286, 2.508, 21.195], [4.672, 5.168, 18.895], [7.689, 9.773, 14.791], [6.419, 9.121, 19.019], [3.018, 4.0, 19.047], [6.539, 6.642, 21.49], [4.788, 2.509, 21.197], [10.037, 6.644, 21.488], [6.538, 10.519, 22.965], [3.039, 10.521, 22.955], [9.939, 1.03, 19.419], [3.036, 2.831, 23.01], [10.21, 0.627, 14.544], [8.522, 5.191, 18.883], [3.027, 1.142, 19.403], [10.038, 2.83, 23.014], [1.159, 3.811, 17.185], [4.657, 6.555, 17.517], [2.908, 2.504, 17.584], [1.591, 6.949, 13.06], [8.272, 0.856, 17.228], [1.623, 4.491, 14.062], [9.98, 2.403, 17.8], [4.434, 0.316, 15.463], [8.581, 7.778, 13.93], [7.052, 8.843, 12.498], [6.06, 7.353, 15.438], [5.886, 7.242, 11.785], [3.524, 2.634, 15.251], [7.04, 3.981, 14.199], [4.708, 9.134, 17.097], [4.355, 5.261, 14.993], [8.583, 1.684, 11.538], [9.747, 8.627, 12.438], [5.406, 3.736, 15.252], [10.366, 4.752, 15.732]]}, "run_times": ["melt and quench of 2 cells with the learned potential PET-MAD, 64 runs (163 atoms): 2,110 to 5,695 s each on 4 vCPUs (AMD EPYC, Intel Xeon).", "r²SCAN relaxation in VASP, 128 runs (163 atoms): 940 to 15,876 s each on 16 vCPUs (AMD EPYC, Intel Xeon).", "HSE06 single point in VASP, 4 runs (163 atoms): 1,570 to 2,206 s each on 16 vCPUs (AMD EPYC)."]}